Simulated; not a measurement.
{"formula": "MnCo2InC", "space_group": "P4/mmm", "property": "Bader charges", "method": {"name": "r²SCAN, with Bader's analysis of the density", "program": "our DFT code", "known_error": "In our tests on over 100 crystals, our DFT code's and VASP's mean charges of an element differed by 0.01 e in the median, and by about 0.3 e at most, in perchlorates, where our DFT code's match a calculation with all the electrons."}, "notes": ["A Bader charge is not an oxidation state: in a salt it's usually smaller, and in an alloy it also counts how the atoms share the space.", "Our own script averages the atoms' charges, and gives any maximum of the density on a bond between two like atoms of a non-metal or metalloid to those atoms.", "Electrons between the atoms, as in an electride, count as an atom's unless the density has a maximum there.", "The remaining notes are on the crystal's structure and ground state.", "r²SCAN puts the magnetic metals Cr, Fe and Co too low in energy beside many of their compounds, so one that has been made can seem unstable, most of all where that element is among its competing phases.", "r²SCAN can give a metal moments that are too large, or that the real one lacks, and can choose the wrong order."], "caution": "The crystal's structure or ground state is in some doubt; see the notes after the results.", "values": {"mean_charges_e": {"Mn": 0.69, "Co": 0.26, "In": 0.19, "C": -1.4}, "mean_basin_volumes_Å3": {"Mn": 10.8, "Co": 11.5, "In": 17.2, "C": 9.4}}, "structure": {"cell": {"a": 3.916, "c": 3.938}, "sites": [["Mn", "1a", 0, 0, 0], ["Co", "2e", 0, 0.5, 0.5], ["In", "1c", 0.5, 0.5, 0], ["C", "1b", 0, 0, 0.5]], "relaxed_in": "r²SCAN", "starting_structure": "a calculated one from the Alexandria database"}, "ground_state": {"method": "r²SCAN", "program": "our DFT code", "energy_above_hull_meV_per_atom": 140, "magnetic_order": "antiferromagnetic"}, "notes_on_the_results": {"notes": ["The remaining notes are on the crystal's structure and ground state.", "In its magnetic order, a distortion strains the crystal by up to 1.9%, which is averaged out in the structure that is given."]}, "run_times": {"this_property": ["Our DFT code, r²SCAN single point with Bader charges (10 atoms, 9×9×9 k-mesh, spin-polarised): 69 s on 16 vCPUs (AMD EPYC)."]}}